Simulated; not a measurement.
{"formula": "In3PS3", "space_group": "Pmn2_1", "property": "electronic permittivity and Born charges", "method": {"name": "HSE06 perturbation theory, with the ions held, on the structure from r²SCAN+rVV10", "program": "dft", "known_error": "In our tests of HSE06 on 19 crystals without moments, the electronic permittivity was typically 2% from the measured one, and at worst 35% too low."}, "notes": ["Those differ slightly, which adds to the error of any difference between the runs, and can by itself fail a check.", "The indices and the reflectance, at normal incidence, hold well below the gap and above the vibrations, and the polarisability is by Clausius and Mossotti's relation. A single permittivity is a mean over directions, and the single index and the reflectance follow from the mean electronic permittivity. The principal indices are listed lowest first, and the birefringence is their spread.", "Tensors have x along a and y in the plane of a and b, and a Born tensor is that of the atom at its site's listed position, with a row for each direction of the field. An element's sites are numbered in the structure's order.", "The structure's stability wasn't tested in HSE06.", "The remaining notes are on the crystal's structure and ground state.", "The gap in r²SCAN+rVV10 is typically 20 to 30% too narrow, by our tests."], "caution": "Some of these results are doubtful; see the notes after them.", "structure": {"cell": {"a": 4.019, "b": 16.034, "c": 5.698}, "sites": [["In", "2a", 0, 0.066, 0], ["In", "2a", 0, 0.5662, 0.013], ["In", "2a", 0, 0.7998, 0.0094], ["P", "2a", 0, 0.9324, 0.764], ["S", "2a", 0, 0.2002, 0.7792], ["S", "2a", 0, 0.4331, 0.7818], ["S", "2a", 0, 0.6824, 0.7483]], "relaxed_in": "r²SCAN+rVV10", "starting_structure": "a calculated one, made by putting other elements into a structure from the Materials Project or the Crystallography Open Database and relaxing it with the learned potential PET-OMat"}, "values": {"electronic_permittivity": 6.02, "refractive_index": 2.45, "principal_refractive_indices": [2.435, 2.451, 2.475], "birefringence": 0.04, "reflectance_below_the_gap": 0.177, "electronic_polarisability_Å3_per_formula_unit": 27.4, "electronic_permittivity_tensor": [[6.13, 0, 0], [0, 6.01, 0], [0, 0, 5.93]], "born_charges_e": [{"site": "In1", "mean": 2.41, "tensor": [[2.57, 0, 0], [0, 1.98, 0.13], [0, -0.05, 2.67]]}, {"site": "In2", "mean": 2.98, "tensor": [[3.06, 0, 0], [0, 3.29, -0.72], [0, 0.69, 2.58]]}, {"site": "In3", "mean": 2.79, "tensor": [[2.95, 0, 0], [0, 3.02, 0.59], [0, -0.73, 2.39]]}, {"site": "P", "mean": -2.11, "tensor": [[-2.31, 0, 0], [0, -1.81, -0.01], [0, 0.15, -2.22]]}, {"site": "S1", "mean": -2.17, "tensor": [[-2.71, 0, 0], [0, -1.65, 0.72], [0, 0.6, -2.15]]}, {"site": "S2", "mean": -2.1, "tensor": [[-2.54, 0, 0], [0, -1.86, -0.9], [0, -0.65, -1.91]]}, {"site": "S3", "mean": -1.78, "tensor": [[-1.02, 0, 0], [0, -2.96, 0.07], [0, -0.01, -1.37]]}]}, "ground_state": {"method": "r²SCAN+rVV10", "program": "dft", "energy_above_hull_meV_per_atom": 59, "magnetic_order": "none"}, "notes_on_the_results": {"notes": ["The field's k-mesh was a little too coarse. So HSE06's response is corrected by two thirds of the change that r²SCAN shows from that mesh to a converged one, since HSE06's electronic permittivity changed by about that share in our tests. Uncorrected, the mean electronic permittivity is 5.90.", "Where the gap without exact exchange is narrow or closed, as it is here, HSE06's electronic permittivity can be far off."]}, "run_times": {"this_property": ["HSE06 single point (14 atoms, 24 k-points): 31 s on 16 vCPUs (AMD EPYC).", "HSE06 DFPT permittivity and Born charges with their ground state (14 atoms, 24 k-points): 14 min on 32 vCPUs (AMD EPYC).", "r²SCAN DFPT permittivity and Born charges with their ground state (14 atoms, 24 k-points): 68 s on 16 vCPUs (AMD EPYC).", "r²SCAN DFPT permittivity and Born charges with their ground state (14 atoms, 60 k-points, 324-point k-mesh for the density and further k-points of its own for the field's response): 98 s on 16 vCPUs (AMD EPYC).", "Together these used 8.6 vCPU-hours."]}}